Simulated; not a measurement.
{"formula": "TaCo2Ni", "space_group": "P4/mmm", "property": "relaxed structure and formation energy", "method": {"name": "r²SCAN", "program": "dft", "known_error": "On magnetic metals in our tests, it missed measured formation enthalpies by 0.08 eV per atom and volumes by 2% on average. Its competing phases and elements may have used any of our builds. Put on one zero, their energies agreed within 0.13 meV per atom in nine of ten, but about one magnetic run in fifty ended in another state."}, "notes": ["A learned potential took the relaxation's first steps, and DFT finished it. No distortion of lower symmetry was looked for, except any that an order of spins or orbitals brings, so the crystal may be unstable against one.", "The values with spin–orbit coupling rest on a further run, with no atom moved and the spins started along c. All the others leave it out.", "The hull is built from a list of measured and predicted phases of these elements, in the same method. Most of those were relaxed by a learned potential and then loosely by DFT, which in a few left the potential's cell as it was.", "In our tests the cohesive energies of 22 transition metals missed by 0.4 eV per atom on average, and a compound carries its elements' errors in proportion.", "The states at the Fermi level are averaged over about 0.1 eV.", "The formation energy is relative to bcc Ta, ferromagnetic fcc Co (lower in r²SCAN than its usual form) and ferromagnetic fcc Ni.", "r²SCAN puts the magnetic metals Cr, Fe and Co too low in energy beside many of their compounds, so one that has been made can seem unstable, most of all where that element is among its competing phases. In our tests, the formation energies of CoSb, Co₂P, Zr₂Co, HfCo₂, FeGe, FeSi and Cr₃Si lay about 0.1 to 0.2 eV per atom above measured ones, but those of Pt's alloys with Cr or Fe (CrPt₃, FePt, FePt₃ and Fe₃Pt) lay about as far below.", "r²SCAN can give a metal moments that are too large, or that the real one lacks, and can choose the wrong order."], "values": {"formation_energy_eV_per_atom": -0.174, "energy_above_hull_meV_per_atom": 20, "cohesive_energy_eV_per_atom": 5.69, "band_gap_eV": 0.0, "states_at_fermi_level_per_eV_per_atom": 0.26, "unenhanced_sommerfeld_coefficient_mJ_per_K2_per_mol_of_atoms": 0.61, "density_g_per_cm3": 12.54, "volume_Å3_per_atom": 11.84, "magnetic_order": "ferromagnetic", "kind_of_order_is_decided_in_this_method": true, "net_moment_μB_per_formula_unit": 0.89, "formation_energy_with_spin_orbit_eV_per_atom": -0.18, "band_gap_with_spin_orbit_eV": 0.0, "states_at_fermi_level_with_spin_orbit_per_eV_per_atom": 0.26, "dimensions_of_bonding": 3, "is_polar": false, "nearest_neighbours_Å": {"Co–Ni": 2.54, "Ta–Co": 2.54}, "neighbours": {"Ta": "8 Co at 2.54 Å and 4 Ni at 2.59 Å [cuboctahedron]", "Co": "4 Ta at 2.54 Å, 4 Ni at 2.54 Å and 4 Co at 2.59 Å [cuboctahedron]", "Ni": "8 Co at 2.54 Å and 4 Ta at 2.59 Å [cuboctahedron]"}, "shortest_distances_of_other_pairs_Å": {"Ta–Ta": 3.54, "Ni–Ni": 3.54}, "lowest_mixture_of_other_formulas": [{"formula": "TaCo", "space_group": "Pm-3m", "share_of_atoms": 0.333, "formation_energy_eV_per_atom": -0.207, "structure_is_from": "the Materials Project"}, {"formula": "TaNi3", "space_group": "I4/mmm", "share_of_atoms": 0.333, "formation_energy_eV_per_atom": -0.341, "structure_is_from": "the Materials Project"}, {"formula": "Co", "share_of_atoms": 0.333}], "energy_above_that_mixture_meV_per_atom": 9}, "structure": {"cell": {"a": 3.659, "c": 3.537}, "sites": [["Ta", "1a", 0, 0, 0], ["Co", "2e", 0, 0.5, 0.5], ["Ni", "1c", 0.5, 0.5, 0]], "relaxed_in": "r²SCAN", "before_relaxation": {"source": "a calculated one from the Alexandria database", "space_group": "P4/mmm", "cell": {"a": 3.695, "c": 3.564}, "sites": [["Ta", "1a", 0, 0, 0], ["Co", "2e", 0, 0.5, 0.5], ["Ni", "1c", 0.5, 0.5, 0]]}}, "notes_on_the_results": {"notes": ["The crystal lies 20 meV per atom above another structure of this formula, one from our own calculations in space group Cmcm. That structure has a formation energy of −0.194 eV per atom and 11.9 Å³ per atom, and is listed with 8 atoms in its primitive cell. On its own mesh of k-points, that structure's gap is zero in r²SCAN."]}, "run_times": {"relaxation_and_ground_state": ["The learned potential PET-OMat, first guess at the structure, which DFT may not use (4 atoms): 9 s on 4 vCPUs (AMD EPYC).", "r²SCAN single point, 10 runs: from 5 s (4 atoms, 640 k-points, light settings) to 42 s (16 atoms, 160 k-points, spin-polarised, light settings) on 4 vCPUs (Intel Xeon), summing to 2.9 min.", "r²SCAN single point (8 atoms, 882 k-points, spin-polarised): 14 s on 16 vCPUs (AMD EPYC).", "r²SCAN relaxation (4 atoms, 768 k-points, spin-polarised, 5 steps): 13 s on 4 vCPUs (Intel Xeon).", "r²SCAN relaxation, 2 runs (spin-polarised, 5 steps): 20 s (4 atoms, 4,212 k-points) and 31 s (8 atoms, 882 k-points) on 16 vCPUs (AMD EPYC).", "r²SCAN single point, 4 runs (spin-polarised, light settings): from 22 s (8 atoms, 7×7×7 k-mesh) to 77 s (4 atoms, 640 k-points) on 4 vCPUs (Intel Xeon), summing to 3.1 min.", "r²SCAN single point with band energies (4 atoms, 4,212 k-points, bands at 397 k-points, spin-polarised): 12 s on 16 vCPUs (AMD EPYC).", "r²SCAN single point with density of states (4 atoms, 2,916 k-points, spin-polarised): 20 s on 4 vCPUs (Intel Xeon).", "r²SCAN+SOC single point with density of states (4 atoms, 2,916 k-points): 21 s on 16 vCPUs (Intel Xeon).", "Together these used 53 vCPU-minutes."]}}